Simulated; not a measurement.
{"subject": "Diffusion of one Au adatom on monolayer WSe₂ under 3% of biaxial tension", "series": ["Adatoms on monolayer WSe₂ under 3% of biaxial tension, in which the adatom changes", "Au adatoms on monolayer WSe₂, under strain, in which the biaxial strain changes"], "substrate": "The cell has W₁₆Se₃₂ and one adatom, in 13.59 × 13.59 Å at 60°, and is 18.8 Å high. The sheet is free-standing, with no atom held, and its unstrained r²SCAN+rVV10 lattice constant is 3.299 Å. The clean slab was relaxed in each semilocal method, also from one random shake, which found nothing lower by over 0.02 eV.", "method": {"r²SCAN+rVV10": "Plane-wave PAW in the DFT code, with a cutoff of 450 eV (the middle of a smooth one), 2 × 2 k-points centred on Γ, Gaussian smearing of 0.01 eV extrapolated to zero, and a dipole correction. Spin is collinear, with a free moment. Each site and saddle is converged to 0.03 eV/Å on DFT's own forces, and each saddle's DFT curvature along its path is negative or nearly zero, unless a doubt says otherwise. Forces had an SCF tolerance of 1e-6 eV an atom, which is looser than the default. Each energy had the default, and the program's search for lower electronic states.", "rev-vdW-DF2": "Converged in the same way at its own lattice constant (+0.2%), with a cutoff of 420 eV. r²SCAN+rVV10's points didn't give its barriers, so it had a search of its own, from those paths.", "PBEsol": "Converged in the same way at its own lattice constant (-0.9%), with a cutoff of 420 eV. r²SCAN+rVV10's points didn't give its barriers, so it had a search of its own, from those paths.", "HSE06+D3(BJ)": "Single points on r²SCAN+rVV10's structures, at 420 eV, with the search for lower electronic states. D3 has its published weights, under which its coefficients can jump along a path, so the barriers are HSE06's without it. Only each route's highest saddle was repeated.", "search": "The learned potential PET-MAD-S v1.6.0, corrected to this case's 18 r²SCAN+rVV10 points, proposed the structures. From 7 unlike places it found 2 sites and traced 2 paths between sites. Exchange with the surface's atoms isn't covered. Every energy here is DFT's, but which sites a saddle joins, and the stability of each point in other directions, rest on that corrected potential.", "left_out": "The energies have no zero-point or thermal part, and no spin–orbit coupling. The cell is neutral, and the surface has no defects but those named."}, "known_errors": ["Against 87 measured barriers on flat faces, mostly of metals, r²SCAN+rVV10's median error is 26% (0.08 eV), more often too high than too low, which misses our mark of 20%. Between cases that share an adatom or a substrate and differ by over 0.1 eV, it has the right order in 169 of 186 pairs, with a mean error of 47% of the mean difference. The measurements have errors too, and those of different laboratories sometimes differ severalfold. Only 9 of them aren't on metals (Ge(001), Si(001), TiO2(110), graphene), and there the median error is 31% (0.09 eV), or 26% in PBEsol.", "Against 26 measured adsorption energies of metal atoms, nearly all on metals, r²SCAN+rVV10's median error is 26% (0.53 eV; always guessing the measured median gives 15%), and it binds too strongly in 21. That misses our mark of 10%.", "A harder search from other starts, begun on another potential, was made for 10 random cases of this sort. It changed 1 of 8 barriers by over 0.03 eV (+0.03 eV), and 1 more had a value in only one of the searches. Rearranged structures are only met by chance, and it met one over 0.1 eV below the usual search's lowest in none of those cases. In one its lowest site was 0.4 eV (15%) higher.", "In 5 random cases on sheets, a wider cell changed barriers by a mean of 0.01 eV (2% of their mean size) and at most 0.02 eV, and adsorption energies by a mean of 0.03 eV (1% of their mean size) and at most 0.08 eV. In 1 case the larger cell gave no barrier."], "meanings": "An adsorption energy is from the clean slab and the free atom, and is negative where the atom binds. A barrier for hopping is the highest saddle on the lowest route that was found from the adatom's lowest site to a copy of it, less that site's energy. A structure counts as rearranged, and not as a site, if an atom of the slab has left its place, or if the adatom lies over 2 Å below where it would touch the slab from above (by covalent radii).", "energies_eV": {"barrier for hopping, in the easiest direction": {"r²SCAN+rVV10": 0.018, "rev-vdW-DF2": 0.045, "PBEsol": 0.103, "HSE06": 0.007}, "adsorption energy": {"r²SCAN+rVV10": -0.97, "rev-vdW-DF2": -0.883, "PBEsol": -1.039, "HSE06+D3(BJ)": -0.938}}, "agreement_between_methods": ["The barrier for hopping spans 0.096 eV among these 4 methods, or 222% of their mean size.", "The adsorption energy spans 0.156 eV among these 4 methods, or 16% of their mean size.", "They agree on the sign of each energy that more than one of them gives."], "rates_per_second": {"about": "At 25, 100, 250 and 400 °C, for crossing one copy of that saddle from the site that its barrier counts from, by transition-state theory with no tunnelling or recrossing. Every method takes r²SCAN+rVV10's prefactors, which treat the adatom alone, on a held slab, as a quantum harmonic oscillator. The prefactors haven't been checked against measurements, and an error of 0.1 eV in a barrier changes a rate 49-fold at 25 °C and 5.6-fold at 400 °C.", "hopping, in the easiest direction": {"prefactor": "4.1e11, 4.2e11, 4.2e11, 4.2e11 (from vibrations of 0.3, 0.4 and 2.4 THz at the site, and 0.3 and 2.7 THz across the saddle)", "note": "The barrier is under 3 kT from 25 °C in r²SCAN+rVV10, rev-vdW-DF2 and HSE06, and from 250 °C in PBEsol. The motion is then no longer by separate hops, and the rate is only a scale.", "r²SCAN+rVV10": "2.1e11, 2.4e11, 2.8e11, 3.0e11", "rev-vdW-DF2": "7.2e10, 1.0e11, 1.5e11, 1.9e11", "PBEsol": "7.5e9, 1.7e10, 4.2e10, 7.0e10", "HSE06": "3.2e11, 3.3e11, 3.6e11, 3.7e11", "fastest_over_slowest": "42, 20, 8.4, 5.2"}}, "routes_in_r²SCAN+rVV10": {"barrier for hopping, in the easiest direction": "Routes of this height span the whole plane. On the corrected potential one of them has 3 moves, of 2.4, 0.5 and 0.6 Å, and advances by (-1.7, 2.9) Å."}, "sites_and_saddles_in_r²SCAN+rVV10": {"lowest site": {"place": "0.8 Å from a hexagon's centre", "nearest_neighbours_A": "1 Se at 2.52", "height_over_the_clean_slab's_outermost_atom_A": 2.21, "most_displaced_atom_of_the_slab": "Se, by 0.03 Å", "adatom's_Bader_charge_e": -0.13, "adatom's_Hirshfeld_moment_muB": 0.61, "cell's_moment_muB": 1.0, "highest_filled_and_lowest_empty_level_at_the_sampled_k_points_from_the_vacuum_eV": {"r²SCAN+rVV10": [-5.13, -4.42], "HSE06+D3(BJ)": [-5.08, -4.08]}, "atoms_around_the_adatom_A": "Au 0.00 0.00 0.00; Se -1.00 -0.59 -2.24; Se 0.68 2.35 -2.20; Se 2.38 -0.60 -2.20; W -1.01 1.38 -3.84; Se -2.71 2.34 -2.21; W 0.70 -1.59 -3.84; Se 0.68 -3.54 -2.21"}, "saddle of the hop": {"energy_over_the_lowest_site_eV": 0.018, "place": "0.4 Å from a bond's middle", "nearest_neighbours_A": "1 Se at 2.47", "height_over_the_clean_slab's_outermost_atom_A": 2.35, "most_displaced_atom_of_the_slab": "Se, by 0.05 Å", "adatom's_Bader_charge_e": -0.16, "adatom's_Hirshfeld_moment_muB": 0.65, "cell's_moment_muB": 1.0, "highest_filled_and_lowest_empty_level_at_the_sampled_k_points_from_the_vacuum_eV": {"r²SCAN+rVV10": [-5.12, -4.31], "HSE06+D3(BJ)": [-5.05, -3.97]}, "adatom's_rough_share_of_the_motion_along_the_path": 0.98, "atoms_around_the_adatom_A": "Au 0.00 0.00 0.00; Se 0.01 -0.59 -2.40; Se -1.69 2.34 -2.35; Se 1.70 2.34 -2.35; Se -3.39 -0.60 -2.34; Se 3.41 -0.60 -2.34; W 0.01 1.38 -3.99"}, "other site 1": {"energy_over_the_lowest_site_eV": 0.003, "place": "a hexagon's centre", "nearest_neighbours_A": "1 Se at 2.81, 2 Se at 2.84", "height_over_the_clean_slab's_outermost_atom_A": 2.05, "most_displaced_atom_of_the_slab": "W, by 0.01 Å", "adatom's_Bader_charge_e": -0.09, "adatom's_Hirshfeld_moment_muB": 0.55, "cell's_moment_muB": 1.0, "highest_filled_and_lowest_empty_level_at_the_sampled_k_points_from_the_vacuum_eV": {"r²SCAN+rVV10": [-5.09, -4.55]}, "atoms_around_the_adatom_A": "Au 0.00 0.00 0.00; Se 1.67 -0.96 -2.05; Se -1.71 -0.96 -2.05; Se -0.02 1.97 -2.05; W -0.02 -1.94 -3.68; W 1.68 1.00 -3.68; W -1.72 1.00 -3.68"}}, "in_the_other_searches": {"rev-vdW-DF2": {"lowest site": {"place": "a hexagon's centre", "nearest_neighbours_A": "1 Se at 2.86, 2 Se at 2.88", "size_of_the_adatom's_moment_muB": 0.49}, "saddle of the easiest hop": {"place": "0.4 Å from a bond's middle", "nearest_neighbours_A": "1 Se at 2.52", "size_of_the_adatom's_moment_muB": 0.59}}, "PBEsol": {"lowest site": {"place": "a hexagon's centre", "nearest_neighbours_A": "1 Se at 2.77, 2 Se at 2.78", "size_of_the_adatom's_moment_muB": 0.47}, "saddle of the easiest hop": {"place": "0.3 Å from a bond's middle", "nearest_neighbours_A": "1 Se at 2.52", "size_of_the_adatom's_moment_muB": 0.55}}}, "clean_surface": {"band_edges_on_a_Γ_centred_3x3_mesh_from_the_vacuum_eV": {"r²SCAN+rVV10": [-5.46, -4.14], "HSE06+D3(BJ)": [-5.61, -3.97]}, "the_same_at_the_k_points_of_the_adatom's_runs,_which_can_miss_the_edges": {"r²SCAN+rVV10": [-5.46, -3.9], "HSE06+D3(BJ)": [-5.64, -3.7]}}, "free_atom": {"moment_muB": {"r²SCAN+rVV10": 1.0, "rev-vdW-DF2": 1.0, "PBEsol": 1.0, "HSE06+D3(BJ)": 1.0}}, "run_times": ["r²SCAN+rVV10 scan of a sheet's lattice constant in the DFT code (3 atoms): 15 s on 8 vCPUs (AMD EPYC).", "r²SCAN+rVV10 relaxation of a clean slab (48 atoms): 186 s on 16 vCPUs (AMD EPYC).", "search for sites and paths on the learned potential PET-MAD-S v1.6.0 (49 atoms): 34 s on 8 vCPUs (AMD EPYC).", "r²SCAN+rVV10 single points that steer the search in the DFT code, 4 runs (49 atoms): 11 to 13 s each on one H100.", "search for sites and paths on the learned potential PET-MAD-S v1.6.0, corrected to the DFT points so far, 8 runs (49 atoms): 63 to 202 s each on 8 vCPUs (AMD EPYC, Intel Xeon).", "r²SCAN+rVV10 points that settle a minimum, and its search for lower states, in the DFT code, 2 runs (49 atoms): 24 to 32 s each on one H100.", "r²SCAN+rVV10 points that settle a saddle, and its search for lower states, in the DFT code, 2 runs (49 atoms): 36 to 59 s each on one H100.", "r²SCAN+rVV10 single point of a clean slab, with the search for lower states, in the DFT code (48 atoms): 352 s on 16 vCPUs (Intel Xeon).", "r²SCAN+rVV10 states of a free atom in the DFT code (1 atoms): 21 s on 8 vCPUs (AMD EPYC).", "r²SCAN+rVV10 single point of a clean slab, for its band edges, in the DFT code (48 atoms): 9 s on one H200.", "r²SCAN+rVV10 single points for the adatom's vibrations in the DFT code, 2 runs (49 atoms): 24 to 25 s each on one H100.", "rev-vdW-DF2 scan of a sheet's lattice constant in the DFT code (3 atoms): 22 s on 8 vCPUs (AMD EPYC).", "rev-vdW-DF2 relaxation of a clean slab, 2 runs (48 atoms): 13 to 69 s each on 16 vCPUs (AMD EPYC).", "rev-vdW-DF2 single point of a clean slab, with the search for lower states, in the DFT code (48 atoms): 51 s on 16 vCPUs (AMD EPYC).", "rev-vdW-DF2 states of a free atom in the DFT code (1 atoms): 17 s on 8 vCPUs (AMD EPYC).", "rev-vdW-DF2 points that settle a minimum, and its search for lower states, in the DFT code, 2 runs (49 atoms): 23 to 48 s each on one H100.", "rev-vdW-DF2 points that settle a saddle, and its search for lower states, in the DFT code, 2 runs (49 atoms): 29 to 37 s each on one H100.", "rev-vdW-DF2 single points that steer the search in the DFT code, 2 runs (49 atoms): 14 to 15 s each on one H100.", "PBEsol scan of a sheet's lattice constant in the DFT code (3 atoms): 18 s on 8 vCPUs (AMD EPYC).", "PBEsol relaxation of a clean slab, 2 runs (48 atoms): 8 to 54 s each on 16 vCPUs (AMD EPYC).", "PBEsol single point of a clean slab, with the search for lower states, in the DFT code (48 atoms): 47 s on 16 vCPUs (AMD EPYC).", "PBEsol states of a free atom in the DFT code (1 atoms): 10 s on 8 vCPUs (AMD EPYC).", "PBEsol points that settle a minimum, and its search for lower states, in the DFT code, 2 runs (49 atoms): 35 to 50 s each on one H100.", "PBEsol points that settle a saddle, and its search for lower states, in the DFT code, 2 runs (49 atoms): 28 to 49 s each on one H100.", "PBEsol single points that steer the search in the DFT code (49 atoms): 13 s on one H100.", "HSE06+D3(BJ) single point of a clean slab, with the search for lower states, in the DFT code (48 atoms): 40 s on one H200.", "HSE06+D3(BJ) states of a free atom in the DFT code (1 atoms): 19 s on 8 vCPUs (AMD EPYC).", "HSE06+D3(BJ) single point of a clean slab, for its band edges, in the DFT code (48 atoms): 11 s on one H200.", "HSE06+D3(BJ) single points, with the search for lower states, in the DFT code (49 atoms): 65 s on one H100."]}